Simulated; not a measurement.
{"series": "Capture at the (-4/-5) level of Ir on a cation's site, in several hosts", "what_changes": "the host", "about": "These values are gathered from the members' own records, and the series may have further members that aren't given here. A pair of members is compared in the methods that have both. The methods disagree on it if two put it in opposite orders, each by more than any stated margin, and it's otherwise too close to tell if one is within that margin. Signs are counted likewise. A percentage is null where the mean size is within the margin. Agreement between methods doesn't show that they're right.", "quantities": [{"quantity": "the level above the valence band, in eV", "methods_and_checks": ["DFT, in supercells of 120 to 224 sites, with the screened hybrid HSE06, r²SCAN with 1/ε∞ of exact exchange (DD-r²SCAN), the middle-range hybrid HISS and plain r²SCAN. Each has its own band edges and its own curves, along the line between the two charges' minima. A small v is a vacancy. HSE06's levels passed their lab check, missing 55 measured ones, mostly in Si, Ge and GaN, by 0.13 eV on average (10% of the gap), while HISS's and r²SCAN's failed it. HSE06's differences within a host missed by 0.14 eV, nearly their own mean size, its only three in oxides were about 0.4 eV too shallow, and no gate oxide or silicon nitride was checked."], "members": [{"member": "Ir_Zr in monoclinic ZrO₂", "note": "-4 is never the stable charge. Its own record has further notes. In Ir_Zr(-4), Ir has left its site. In Ir_Zr(-5), Ir has left its site.", "HSE06": 4.37, "DD-r²SCAN": 4.83, "HISS": 5.22, "r²SCAN": 3.55}, {"member": "Ir_Si in β-Si₃N₄", "note": "Its own record has further notes.", "HSE06": 5.48, "DD-r²SCAN": 6.11, "HISS": 6.16, "r²SCAN": 4.8}], "agreement": {"margin": 0.03, "all methods": {"on_each_member's_sign": {"agree": 2, "disagree": 0}, "on_each_pair's_order": {"agree": 1, "disagree": 0}}, "DD-r²SCAN against HSE06": {"on_each_member's_sign": {"agree": 2, "disagree": 0}, "on_each_pair's_order": {"agree": 1, "disagree": 0}, "mean_difference": 0.545, "mean_absolute_difference_as_percent_of_the_mean_size": 11.1, "mean_absolute_difference_in_changes_between_members_as_percent_of_their_mean_size": 15.3}, "HISS against HSE06": {"on_each_member's_sign": {"agree": 2, "disagree": 0}, "on_each_pair's_order": {"agree": 1, "disagree": 0}, "mean_difference": 0.765, "mean_absolute_difference_as_percent_of_the_mean_size": 15.5, "mean_absolute_difference_in_changes_between_members_as_percent_of_their_mean_size": 15.3}, "r²SCAN against HSE06": {"on_each_member's_sign": {"agree": 2, "disagree": 0}, "on_each_pair's_order": {"agree": 1, "disagree": 0}, "mean_difference": -0.75, "mean_absolute_difference_as_percent_of_the_mean_size": 15.2, "mean_absolute_difference_in_changes_between_members_as_percent_of_their_mean_size": 12.6}}}, {"quantity": "the mean of the two charges' relaxation energies, in eV", "methods_and_checks": ["DFT, in supercells of 120 to 224 sites, with the screened hybrid HSE06, r²SCAN with 1/ε∞ of exact exchange (DD-r²SCAN), the middle-range hybrid HISS and plain r²SCAN. Each has its own band edges and its own curves, along the line between the two charges' minima. A small v is a vacancy. These missed their lab check: 20 in HSE06, mostly in GaN, were too large by 0.17 eV on average (53% of their mean), as an offset and not a factor, though changes within a host were good to 28%."], "members": [{"member": "Ir_Zr in monoclinic ZrO₂", "note": "-4 is never the stable charge. Its own record has further notes. In Ir_Zr(-4), Ir has left its site. In Ir_Zr(-5), Ir has left its site.", "HSE06": 1.03, "DD-r²SCAN": 1.05, "HISS": 1.07, "r²SCAN": 0.95}, {"member": "Ir_Si in β-Si₃N₄", "note": "Its own record has further notes.", "HSE06": 0.78, "DD-r²SCAN": 0.82, "HISS": 0.84, "r²SCAN": 0.75}], "agreement": {"margin": 0.03, "all methods": {"on_each_member's_sign": {"agree": 2, "disagree": 0}, "on_each_pair's_order": {"agree": 1, "disagree": 0}}, "DD-r²SCAN against HSE06": {"on_each_member's_sign": {"agree": 2, "disagree": 0}, "on_each_pair's_order": {"agree": 1, "disagree": 0}, "mean_difference": 0.03, "mean_absolute_difference_as_percent_of_the_mean_size": 3.3, "mean_absolute_difference_in_changes_between_members_as_percent_of_their_mean_size": 8.0}, "HISS against HSE06": {"on_each_member's_sign": {"agree": 2, "disagree": 0}, "on_each_pair's_order": {"agree": 1, "disagree": 0}, "mean_difference": 0.05, "mean_absolute_difference_as_percent_of_the_mean_size": 5.5, "mean_absolute_difference_in_changes_between_members_as_percent_of_their_mean_size": 8.0}, "r²SCAN against HSE06": {"on_each_member's_sign": {"agree": 2, "disagree": 0}, "on_each_pair's_order": {"agree": 1, "disagree": 0}, "mean_difference": -0.055, "mean_absolute_difference_as_percent_of_the_mean_size": 6.1, "mean_absolute_difference_in_changes_between_members_as_percent_of_their_mean_size": 20.0}}}, {"quantity": "the classical barrier to capturing an electron, in eV, where the level is in the gap and the curves give one under 2.5", "methods_and_checks": ["DFT, in supercells of 120 to 224 sites, with the screened hybrid HSE06, r²SCAN with 1/ε∞ of exact exchange (DD-r²SCAN), the middle-range hybrid HISS and plain r²SCAN. Each has its own band edges and its own curves, along the line between the two charges' minima. A small v is a vacancy. These missed their lab check: half of 16 in HSE06 were 0.12 to 2.3 eV where the measured activation energy is under 0.09, so a high one doesn't show that the real capture is slow."], "members": [{"member": "Ir_Zr in monoclinic ZrO₂", "note": "-4 is never the stable charge. Its own record has further notes. In Ir_Zr(-4), Ir has left its site. In Ir_Zr(-5), Ir has left its site.", "HSE06": 0.0, "DD-r²SCAN": 0.01, "HISS": 0.0, "r²SCAN": 0.03}, {"member": "Ir_Si in β-Si₃N₄", "note": "Its own record has further notes.", "HSE06": 0.08, "DD-r²SCAN": 0.0, "HISS": 0.05}]}]}